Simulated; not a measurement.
{"material": "amorphous SiO₂/largely crystalline HfO₂ with an oxide layer of 50% Ce and 50% Ga", "family": "dipole layers between amorphous silica and largely crystalline hafnia", "design": {"dopant": "Ce", "codopant": "Ga", "share": 50}, "added_cations_1e14_per_cm2": {"Ce": 3.63, "Ga": 3.63}, "method": "Learned potentials made this structure. NEP89 quenched the two films, and PET-MAD relaxed them, and then, with every mass set to 25 u, melted the middle of the stack at 5000 K, held it at 3200 K for 4.5 ps, cooled it to 1400 K in 9 ps and then to 100 K, and relaxed it. r²SCAN at 500 eV (PAW, Γ point, dipole correction) then relaxed it for up to 12 steps, towards 0.12 eV/Å. Atoms tagged 0 stayed where the potentials put them, and those tagged 2 moved as one body. The undoped stacks' and crystalline oxides' values were calculated beforehand in the DFT code, with the same PAW files. A threshold shift is the vacuum step of a blank, which is the same stack with a layer of HfO₂, less this stack's.", "check_against_measurements": "This method missed its check: for six elements, differences between mean shifts were 0.32 V off, where 0.25 was allowed and predicting no change gives 0.44. That supports a large change's direction, and not its size. The other quantities are unchecked. No measured shift was compared for Ce. No measured shift was compared for Ga.", "limits": "There is no silicon channel, gate metal or fixed charge, and the layer was put at the interface by hand. The potentials have no explicit long-range electrostatics. PET-MAD's energies favour large dipoles more than r²SCAN's do, so it probably exaggerates differences between layers. The slab's free faces can set its gap. The melt's height is fixed by an assumed volume for each oxide, which the added thickness mostly repeats.", "note": "This is one small glass. Its step scatters from glass to glass by 0.6 to 1.2 V, depending on the layer, so only the mean of many is a prediction. A state's shares are as the DFT code divides it among the atoms, and another division would give other shares.", "zero_of_the_shifts": "The blank only adds HfO₂ to HfO₂, which should shift nothing, yet its vacuum step lies 0.26 ± 0.05 V from that of the stack with no layer, for an unknown cause. So the zero of these shifts is unsure by about that much, and those from the blank were mostly more negative than the measured ones. This layer's mean shift is negative from the blank and positive from the stack with no layer, so the calculation doesn't show which way it moves a threshold.", "threshold_shift_of_all_cells_V": {"mean": -0.253, "standard_error": 0.059, "cells": 126, "mean_from_the_stack_with_no_layer": 0.024}, "r2SCAN": {"vacuum_step_hafnia_less_silica_eV": -1.639, "slab_gap_eV": 1.539, "highest_filled_state_shares": {"Si": 0.04, "O": 0.94, "Hf": 0.0, "Ga": 0.0, "Ce": 0.02}, "lowest_empty_state_shares": {"Si": 0.0, "O": 0.03, "Hf": 0.0, "Ga": 0.0, "Ce": 0.97}, "threshold_shift_V": 0.391, "largest_force_left_eV_per_angstrom": 0.102, "dopants": {"Ce": {"effective_coordination_number": 5.13, "oxygen_bond_angstrom": 2.251, "share_of_its_oxygens_on_Si": 0.33, "share_of_its_oxygens_on_Hf": 0.5}, "Ga": {"effective_coordination_number": 4.34, "oxygen_bond_angstrom": 1.884, "share_of_its_oxygens_on_Si": 0.25, "share_of_its_oxygens_on_Hf": 0.62}}, "Si_O_Si_bridges": 45, "oxygens_on_one_Si": 7, "O_O_bonds": 0}, "structure_from_the_learned_potentials": {"cell_angstrom": [10.5, 10.5, 29.0], "elements": "Si O O O O O O Si O Si O O Si O Si Si O O O O O O O Si O Si Si Si O Si O O Si O Si O O O Si Si O O O O O O Si Si O O O O O O Si Si O O O O O Si Si O O O O Si O Si O Si Hf O O Hf O O Hf Hf Hf O O Hf O O Hf O O O O O O Hf Hf O O Hf O O O O O O O O Hf O O Hf O O Hf Hf O O Hf O O O O O O Hf O Hf O O O Hf O O O Hf Hf Hf Hf O O O O O Hf Hf O O O Ga O O Ce Ga Ga O O Ce Ce Ga O O O O O O O Ce", "tags": "1110101010101110100110010101011000111110100101100001110011010011010000012111122211122211212122121112111211122212212212112221211112122121212122221111111111111111111111", "positions_angstrom": [[7.89, 3.787, 11.863], [2.478, 10.357, 11.042], [1.739, 10.444, 13.745], [4.388, 4.452, 6.138], [3.213, 3.685, 14.164], [7.135, 4.186, 6.071], [3.15, 2.098, 12.171], [8.097, 5.47, 6.447], [7.544, 10.468, 11.904], [2.338, 1.19, 5.883], [6.6, 1.377, 9.825], [5.652, 2.505, 7.516], [5.384, 7.865, 9.719], [7.814, 6.375, 10.095], [0.374, 0.72, 13.488], [0.326, 8.301, 8.508], [8.69, 8.176, 11.851], [5.387, 7.601, 8.116], [7.51, 8.94, 7.049], [7.313, 8.911, 14.02], [4.143, 4.52, 11.832], [2.685, 3.723, 7.851], [7.8, 0.941, 7.64], [0.452, 2.961, 11.238], [9.202, 10.196, 5.494], [6.529, 1.08, 11.393], [0.176, 9.542, 5.825], [2.985, 3.648, 12.559], [9.549, 5.746, 5.746], [3.543, 1.057, 11.019], [8.719, 3.966, 16.203], [5.148, 8.707, 5.854], [6.307, 1.23, 8.288], [0.181, 9.492, 7.44], [2.627, 8.765, 10.744], [6.782, 5.11, 12.402], [9.416, 8.326, 9.327], [4.076, 8.726, 10.008], [7.378, 5.089, 9.202], [5.132, 10.328, 6.111], [9.474, 3.593, 11.244], [1.743, 5.409, 5.911], [5.978, 4.854, 8.352], [1.486, 3.996, 12.018], [0.517, 6.892, 7.718], [3.503, 1.784, 9.549], [5.261, 5.684, 12.045], [0.481, 6.482, 6.144], [0.49, 7.967, 5.358], [2.345, 2.781, 5.425], [3.814, 0.568, 5.565], [6.777, 8.66, 10.049], [1.504, 8.415, 9.608], [0.34, 1.584, 12.118], [2.765, 4.144, 6.28], [6.256, 7.944, 6.786], [7.316, 3.927, 10.289], [5.25, 6.542, 10.666], [8.501, 5.274, 8.022], [5.003, 0.579, 11.556], [6.557, 0.323, 5.448], [7.849, 10.387, 6.379], [8.302, 9.407, 12.847], [2.591, 7.872, 12.07], [1.267, 0.123, 5.253], [1.057, 2.63, 9.714], [5.297, 0.058, 7.736], [2.272, 2.344, 8.596], [1.971, 1.234, 7.466], [5.749, 4.013, 6.962], [7.004, 6.656, 6.167], [8.214, 7.912, 10.311], [9.925, 2.208, 23.312], [4.562, 0.676, 19.605], [7.09, 3.986, 20.1], [0.357, 5.734, 19.612], [9.799, 0.451, 19.824], [3.527, 3.957, 23.738], [2.084, 7.456, 22.216], [4.675, 5.705, 23.304], [2.968, 4.094, 18.29], [7.102, 0.476, 20.031], [2.014, 8.918, 18.228], [9.923, 5.707, 23.32], [5.925, 5.706, 21.72], [5.967, 0.455, 23.686], [0.511, 2.112, 19.617], [1.663, 5.891, 18.035], [8.775, 7.458, 23.747], [4.552, 3.902, 19.717], [8.778, 0.464, 23.746], [1.81, 0.281, 20.056], [8.776, 3.956, 23.742], [4.674, 9.203, 23.31], [0.414, 9.115, 19.603], [0.674, 9.201, 21.735], [7.294, 2.282, 18.167], [8.296, 4.094, 18.216], [6.297, 3.615, 15.055], [0.718, 3.959, 23.685], [7.031, 7.504, 19.976], [2.136, 2.119, 18.447], [9.821, 3.851, 19.528], [3.202, 9.204, 21.922], [1.747, 7.346, 20.147], [2.041, 6.582, 14.803], [4.553, 2.808, 15.353], [8.454, 2.208, 21.923], [0.718, 0.457, 23.685], [7.34, 7.458, 22.213], [4.749, 0.884, 14.97], [3.526, 7.455, 23.737], [9.926, 9.207, 23.322], [5.589, 5.768, 19.6], [8.453, 9.21, 21.935], [3.199, 5.706, 21.921], [8.438, 0.431, 18.244], [0.681, 2.206, 21.729], [4.102, 5.853, 18.154], [7.213, 7.421, 16.316], [0.673, 5.71, 21.733], [3.205, 2.204, 21.928], [5.968, 3.962, 23.685], [5.834, 2.313, 19.629], [3.527, 0.454, 23.741], [5.681, 9.341, 19.54], [10.075, 1.756, 17.665], [2.35, 0.686, 16.374], [4.005, 8.78, 14.811], [7.341, 0.458, 22.218], [7.737, 0.54, 16.155], [8.452, 5.709, 21.932], [5.966, 7.452, 23.681], [8.247, 7.489, 18.279], [7.338, 3.959, 22.213], [3.019, 0.209, 18.298], [4.674, 2.206, 23.317], [7.02, 2.383, 12.259], [5.928, 2.212, 21.734], [4.604, 9.533, 17.687], [0.717, 7.458, 23.694], [5.928, 9.202, 21.728], [2.089, 3.955, 22.212], [2.09, 0.454, 22.214], [4.52, 7.665, 19.767], [4.367, 2.959, 17.281], [1.795, 4.076, 20.043], [3.142, 10.387, 14.861], [8.528, 3.914, 13.489], [7.096, 9.306, 18.086], [7.528, 5.723, 14.703], [0.971, 1.975, 16.416], [2.986, 7.323, 18.692], [9.56, 5.874, 17.877], [1.597, 3.723, 16.53], [6.169, 9.282, 15.835], [8.17, 2.29, 14.918], [3.298, 7.44, 13.714], [0.044, 1.736, 14.777], [9.583, 10.208, 13.468], [7.002, 5.638, 18.167], [9.576, 9.144, 17.998], [4.904, 6.512, 13.396], [9.716, 7.43, 19.865], [9.4, 6.354, 14.784], [0.636, 5.621, 15.872]]}, "structure_after_r2SCAN": {"cell_angstrom": [10.5, 10.5, 29.0], "elements": "Si O O O O O O Si O Si O O Si O Si Si O O O O O O O Si O Si Si Si O Si O O Si O Si O O O Si Si O O O O O O Si Si O O O O O O Si Si O O O O O Si Si O O O O Si O Si O Si Hf O O Hf O O Hf Hf Hf O O Hf O O Hf O O O O O O Hf Hf O O Hf O O O O O O O O Hf O O Hf O O Hf Hf O O Hf O O O O O O Hf O Hf O O O Hf O O O Hf Hf Hf Hf O O O O O Hf Hf O O O Ga O O Ce Ga Ga O O Ce Ce Ga O O O O O O O Ce", "tags": "1110101010101110100110010101011000111110100101100001110011010011010000012111122211122211212122121112111211122212212212112221211112122121212122221111111111111111111111", "positions_angstrom": [[7.834, 3.878, 11.789], [2.477, 10.404, 11.056], [1.5, 10.429, 13.62], [4.388, 4.452, 6.138], [3.095, 3.798, 14.097], [7.135, 4.186, 6.071], [3.064, 2.141, 12.174], [8.097, 5.47, 6.447], [7.552, 10.533, 11.783], [2.338, 1.19, 5.883], [6.563, 1.444, 9.818], [5.652, 2.505, 7.516], [5.36, 7.938, 9.687], [7.765, 6.383, 10.092], [0.166, 0.745, 13.343], [0.326, 8.301, 8.508], [8.658, 8.19, 11.799], [5.387, 7.601, 8.116], [7.51, 8.94, 7.049], [7.059, 8.909, 13.771], [3.958, 4.609, 11.738], [2.685, 3.723, 7.851], [7.8, 0.941, 7.64], [0.349, 2.951, 11.139], [9.202, 10.196, 5.494], [6.512, 1.153, 11.376], [0.176, 9.542, 5.825], [2.852, 3.702, 12.499], [9.549, 5.746, 5.746], [3.524, 1.114, 11.027], [8.434, 4.329, 15.908], [5.148, 8.707, 5.854], [6.307, 1.23, 8.288], [0.181, 9.492, 7.44], [2.636, 8.838, 10.667], [6.595, 5.142, 12.305], [9.413, 8.303, 9.306], [4.095, 8.866, 9.956], [7.363, 5.108, 9.175], [5.132, 10.328, 6.111], [9.399, 3.632, 11.16], [1.743, 5.409, 5.911], [5.978, 4.854, 8.352], [1.341, 3.981, 11.979], [0.517, 6.892, 7.718], [3.503, 1.827, 9.562], [5.098, 5.74, 11.961], [0.481, 6.482, 6.144], [0.49, 7.967, 5.358], [2.345, 2.781, 5.425], [3.814, 0.568, 5.565], [6.772, 8.691, 10.011], [1.522, 8.479, 9.554], [0.168, 1.529, 11.932], [2.765, 4.144, 6.28], [6.256, 7.944, 6.786], [7.246, 3.944, 10.25], [5.147, 6.626, 10.622], [8.501, 5.274, 8.022], [4.987, 0.683, 11.603], [6.557, 0.323, 5.448], [7.849, 10.387, 6.379], [8.19, 9.419, 12.748], [2.568, 7.865, 11.929], [1.267, 0.123, 5.253], [1.026, 2.636, 9.661], [5.297, 0.058, 7.736], [2.272, 2.344, 8.596], [1.971, 1.234, 7.466], [5.749, 4.013, 6.962], [7.004, 6.656, 6.167], [8.193, 7.919, 10.263], [9.462, 2.508, 22.914], [4.126, 0.931, 19.346], [6.637, 4.25, 19.686], [-0.057, 6.036, 19.242], [9.37, 0.744, 19.457], [3.064, 4.257, 23.34], [1.622, 7.755, 21.819], [4.213, 6.005, 22.906], [2.585, 4.377, 17.997], [6.665, 0.794, 19.608], [1.668, 9.252, 17.828], [9.461, 6.007, 22.922], [5.462, 6.006, 21.322], [5.504, 0.755, 23.288], [0.063, 2.388, 19.243], [1.272, 6.185, 17.671], [8.313, 7.758, 23.349], [4.1, 4.25, 19.44], [8.316, 0.764, 23.348], [1.371, 0.589, 19.663], [8.314, 4.256, 23.344], [4.211, 9.503, 22.912], [0.032, 9.413, 19.208], [0.212, 9.5, 21.337], [6.94, 2.561, 17.738], [7.892, 4.386, 17.902], [6.049, 3.717, 14.917], [0.256, 4.259, 23.287], [6.602, 7.785, 19.614], [1.687, 2.402, 18.058], [9.408, 4.13, 19.191], [2.74, 9.504, 21.525], [1.336, 7.658, 19.735], [1.867, 6.714, 14.608], [4.356, 2.86, 15.286], [7.992, 2.508, 21.525], [0.256, 0.757, 23.287], [6.878, 7.757, 21.815], [4.63, 1.005, 14.685], [3.064, 7.755, 23.339], [9.463, 9.507, 22.924], [5.17, 6.065, 19.215], [7.991, 9.509, 21.538], [2.736, 6.006, 21.523], [8.035, 0.703, 17.901], [0.219, 2.506, 21.331], [3.717, 6.103, 17.722], [6.895, 7.636, 16.028], [0.21, 6.01, 21.335], [2.743, 2.504, 21.53], [5.505, 4.262, 23.287], [5.359, 2.617, 19.156], [3.065, 0.753, 23.343], [5.279, 9.632, 19.171], [9.684, 2.035, 17.249], [2.263, 1.124, 15.994], [3.818, 8.941, 14.596], [6.879, 0.758, 21.82], [7.435, 0.726, 15.8], [7.99, 6.008, 21.534], [5.504, 7.752, 23.283], [7.873, 7.772, 17.966], [6.876, 4.259, 21.815], [2.681, 0.537, 17.971], [4.211, 2.506, 22.919], [7.038, 2.44, 12.268], [5.465, 2.512, 21.336], [4.278, 9.912, 17.32], [0.255, 7.758, 23.297], [5.465, 9.502, 21.33], [1.626, 4.255, 21.814], [1.628, 0.754, 21.816], [4.096, 7.957, 19.316], [4.15, 2.99, 17.266], [1.371, 4.376, 19.644], [2.976, 10.572, 14.592], [8.445, 4.177, 13.36], [6.732, 9.559, 17.74], [7.229, 5.97, 14.489], [0.727, 2.254, 16.133], [2.571, 7.603, 18.259], [9.162, 6.156, 17.564], [1.316, 4.014, 16.205], [5.885, 9.51, 15.524], [7.995, 2.523, 14.748], [3.175, 7.513, 13.594], [-0.166, 1.883, 14.516], [9.424, 10.193, 13.458], [6.594, 5.914, 17.804], [9.205, 9.423, 17.63], [4.799, 6.562, 13.347], [9.314, 7.739, 19.52], [9.117, 6.704, 14.514], [0.28, 5.866, 15.532]]}, "run_times": ["melt and quench of 2 cells with the learned potential PET-MAD, 64 runs (166 atoms): 2,570 to 5,156 s each on 4 vCPUs (AMD EPYC, Intel Xeon).", "r²SCAN relaxation, 128 runs (166 atoms): 388 to 4,850 s each on 16 vCPUs (AMD EPYC, Intel Xeon).", "HSE06 single point, 4 runs (166 atoms): 879 to 1,239 s each on 16 vCPUs (AMD EPYC, Intel Xeon)."]}